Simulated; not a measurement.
{"formula": "CaAl2", "space_group": "P6_3/mmc", "property": "Bader charges", "method": {"name": "r²SCAN, with Bader's analysis of the density", "program": "our DFT code", "known_error": "In our tests on over 100 crystals, our DFT code's and VASP's mean charges of an element differed by 0.01 e in the median, and by about 0.3 e at most, in perchlorates, where our DFT code's match a calculation with all the electrons."}, "notes": ["A Bader charge is not an oxidation state: in a salt it's usually smaller, and in an alloy it also counts how the atoms share the space.", "Our own script averages the atoms' charges, and gives any maximum of the density on a bond between two like atoms of a non-metal or metalloid to those atoms.", "Electrons between the atoms, as in an electride, count as an atom's unless the density has a maximum there."], "structure": {"cell": {"a": 4.617, "c": 7.351}, "sites": [["Ca", "2b", 0, 0, 0.25], ["Al", "4f", "1/3", "2/3", 0.043]], "relaxed_in": "r²SCAN", "starting_structure": "a calculated one from the Alexandria database"}, "values": {"mean_charges_e": {"Ca": 1.29, "Al": -0.64}, "mean_basin_volumes_Å3": {"Ca": 14.3, "Al": 26.8}}, "ground_state": {"method": "r²SCAN", "program": "our DFT code", "energy_above_hull_meV_per_atom": 36, "magnetic_order": "none"}, "notes_on_the_results": {"notes": ["The remaining notes are on the crystal's structure and ground state.", "The crystal lies 36 meV per atom above another structure of this formula, a measured one (COD 1010450) in space group Fd-3m."]}, "run_times": {"this_property": ["Our DFT code, r²SCAN single point with Bader charges (6 atoms, 847 k-points): 10 s on 4 vCPUs (Intel Xeon)."]}}